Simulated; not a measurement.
{"formula": "Fe3Ga", "space_group": "Pm-3m", "property": "vacancy", "of": {"defect": "Ga vacancy", "charge": 0}, "method": {"name": "r²SCAN supercell, relaxed in a fixed cell", "program": "dft", "known_error": "In 25 pure metals the vacancy's energy was 0.3 eV from the measured one on average and up to 1.1 eV off; no alloy or metallic compound was checked, and of magnetic compounds only two oxides, whose O vacancies were 0.3 and 0.9 eV too high."}, "notes": ["It is in a ferromagnetic supercell of 64 atoms that repeats every 10.3 Å.", "In the compound the chemical potential of Ga is at most its element's, and wherever it is lower, the vacancy costs less by as much.", "The remaining notes are on the crystal's structure and ground state.", "r²SCAN can give a metal moments that are too large, or that the real one lacks, and can choose the wrong order."], "caution": "The crystal's structure or ground state is in some doubt; see the notes after the results.", "structure": {"cell": {"a": 3.642}, "sites": [["Fe", "3c", 0, 0.5, 0.5], ["Ga", "1a", 0, 0, 0]], "relaxed_in": "r²SCAN", "starting_structure": "a measured one from the Crystallography Open Database"}, "values": {"formation_energy_with_its_atom_put_in_its_element_eV": 2.67, "the_same_with_no_atom_moved_eV": 2.73, "element_as": "α-Ga (space group Cmce)", "change_of_net_moment_muB": 2.1}, "ground_state": {"method": "r²SCAN", "program": "dft", "energy_above_hull_meV_per_atom": 0, "magnetic_order": "ferromagnetic"}, "notes_on_the_results": {"notes": ["Relaxing moves the nearest atoms: 12 Fe by 0.04 Å inwards on average.", "A learned potential (PET-OMat) gave DFT its first guess, and found no other low minimum by pushing the atoms around this vacancy.", "The remaining notes are on the crystal's structure and ground state.", "Only estimates put some other structures of this formula higher, so one may still be lower. They rest partly on a stored DFT result in the DFT code's r²SCAN, and partly on a structure that a learned potential relaxed, and DFT didn't."]}, "run_times": {"this_property": ["The learned potential PET-OMat, relaxations of a supercell with a vacancy (63 atoms, 1 defect position): 46 s on 16 vCPUs (AMD EPYC).", "r²SCAN relaxation in a fixed cell, 2 runs (3×3×3 k-mesh, spin-polarised, 4 steps): 33 s (64 atoms) and 37 s (63 atoms) on 16 vCPUs (AMD EPYC).", "r²SCAN single point, 2 runs (4 atoms, spin-polarised): 5 s (432 k-points) and 12 s (3,456 k-points) on 4 vCPUs (AMD EPYC).", "r²SCAN single point, 2 runs (63 atoms, spin-polarised): 29 s (3×3×3 k-mesh) and 1.8 min (6×6×6 k-mesh) on 16 vCPUs.", "Together these used 68 vCPU-minutes.", "Its runs, timed or not, include those on the perfect crystal, but not any shared ones behind its element's energy."]}}